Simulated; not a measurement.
{"formula": "ZnNbF6", "space_group": "P-1", "property": "Bader charges", "method": {"name": "r²SCAN, with Bader's analysis of the density", "program": "our DFT code", "known_error": "In our tests on over 100 crystals, our DFT code's and VASP's mean charges of an element differed by 0.01 e in the median, and by about 0.3 e at most, in perchlorates, where our DFT code's match a calculation with all the electrons."}, "notes": ["A Bader charge is not an oxidation state: in a salt it's usually smaller, and in an alloy it also counts how the atoms share the space.", "Our own script averages the atoms' charges, and gives any maximum of the density on a bond between two like atoms of a non-metal or metalloid to those atoms.", "The remaining notes are on the crystal's structure and ground state.", "r²SCAN can choose the wrong magnetic order, or give one to a crystal that really has none."], "caution": "The crystal's structure or ground state is in some doubt; see the notes after the results.", "structure": {"cell": {"a": 5.103, "b": 5.169, "c": 5.459, "alpha": 63.91, "beta": 64.58, "gamma": 61.88}, "sites": [["Zn", "1a", 0, 0, 0], ["Nb", "1h", 0.5, 0.5, 0.5], ["F", "2i", 0.1434, 0.3682, 0.7448], ["F", "2i", 0.2515, 0.8767, 0.2556], ["F", "2i", 0.363, 0.7434, 0.7594]], "relaxed_in": "r²SCAN", "starting_structure": "a calculated one from the Alexandria database"}, "values": {"mean_charges_e": {"Zn": 1.57, "Nb": 2.75, "F": -0.72}, "mean_basin_volumes_Å3": {"Zn": 8.4, "Nb": 10.4, "F": 15.0}}, "ground_state": {"method": "r²SCAN", "program": "our DFT code", "energy_above_hull_meV_per_atom": 20, "magnetic_order": "ferromagnetic", "kind_of_order_is_decided_in_this_method": false}, "notes_on_the_results": {"notes": ["The remaining notes are on the crystal's structure and ground state.", "The crystal's relaxation began in space group R-3 with 8 atoms in the primitive cell, and didn't keep that symmetry.", "The magnetic order is undecided, since the lowest states are too close to rank with confidence.", "Without a U, the gap in r²SCAN of a compound with moments on an open d shell can be several times too narrow."]}, "run_times": {"this_property": ["Our DFT code, r²SCAN single point with Bader charges (8 atoms, 392 k-points, spin-polarised): 39 s on 16 vCPUs (Intel Xeon)."]}}